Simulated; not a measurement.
{"formula": "ZrN", "space_group": "Fm-3m", "property": "phonon spectrum", "method": {"name": "harmonic phonons by finite displacements in r²SCAN", "program": "The DFT code for the forces and phonopy 4.13 for the interpolation, with our own scripts for the force constants and sums", "known_error": "In our tests on crystals that r²SCAN makes metals without moments, the entropy at 298 K was typically 2% from the measured one and at worst 13% too low (13 crystals), the highest optical frequency at Γ, without any longitudinal shift, typically 4% and at worst 14% (14), and the zone's boundary wasn't tested."}, "notes": ["The force constants are from frozen waves at 8 distinct wavevectors, on a superlattice that is at least 12 Å across.", "The electrons are smeared by 0.15 eV, which weakens any anomaly that comes from the Fermi surface.", "The sums over the modes are given whether or not the crystal survives to each temperature, and leave out anharmonicity, thermal expansion and the electrons' part.", "The k-points can move a metal's low modes far: in our tests a denser mesh raised one by half in one metal, and made a large imaginary one real in another.", "An instability that the Fermi surface causes between the calculated wavevectors could be missed, as could a weak one to a uniform strain.", "The Debye temperature is that of a Debye spectrum with the same mean frequency, and can lie far from the usual one, which rests on the sound waves.", "The dispersion's lines are in the reciprocal axes of the conventional cell, and run from Γ up to the wave that doubles the primitive cell. A point with * is interpolated, which is least sure for the lowest branches, and can make a real mode imaginary."], "caution": "The crystal's structure or ground state is in some doubt; see the notes after the results.", "values": {"has_imaginary_modes": false, "highest_frequency_cm-1": 508, "optical_frequencies_at_gamma_cm-1": [487, 487, 487], "frequencies_at_zone_boundary_cm-1": {"L": [157, 157, 197, 464, 493, 493], "X": [201, 201, 227, 451, 485, 485]}, "dispersion_cm-1": {"(ζ, 0, 0)": {"ζ = 0": [0, 0, 0, 487, 487, 487], "ζ = 1/4*": [74, 74, 135, 482, 482, 504], "ζ = 1/2": [146, 146, 179, 471, 471, 494], "ζ = 3/4*": [193, 193, 194, 466, 479, 479], "ζ = 1": [201, 201, 227, 451, 485, 485]}, "(ζ, ζ, 0)": {"ζ = 0": [0, 0, 0, 487, 487, 487], "ζ = 1/4*": [101, 116, 179, 478, 489, 507], "ζ = 1/2": [141, 187, 199, 449, 480, 503], "ζ = 3/4*": [180, 198, 212, 433, 484, 501], "ζ = 1": [201, 201, 227, 451, 485, 485]}, "(ζ, ζ, ζ)": {"ζ = 0": [0, 0, 0, 487, 487, 487], "ζ = 1/8*": [69, 69, 126, 485, 494, 494], "ζ = 1/4": [128, 128, 205, 477, 501, 501], "ζ = 3/8*": [154, 154, 210, 469, 497, 497], "ζ = 1/2": [157, 157, 197, 464, 493, 493]}}, "density_of_states": {"bin_width_cm-1": 40, "percent_of_modes": [0, 1, 2, 14, 18, 16, 0, 0, 0, 0, 1, 22, 27]}, "mean_frequency_cm-1": 328, "mean_frequency_by_element_cm-1": {"Zr": 186, "N": 469}, "debye_temperature_of_the_mean_frequency_K": 629, "widest_gap_cm-1": 205, "branch_groups": [{"branches": 3, "range_cm-1": [0, 227], "kinetic_energy_percent": {"Zr": 97}}, {"branches": 3, "range_cm-1": [432, 508], "kinetic_energy_percent": {"N": 97}}], "zero_point_energy_meV_per_atom": 60.9, "vibrational_free_energy_meV_per_atom": {"50 K": 61, "100 K": 60, "200 K": 51, "298 K": 35, "600 K": -53, "1000 K": -225}, "vibrational_entropy_J_per_K_mol_atoms": {"50 K": 0.7, "100 K": 4.2, "200 K": 12.4, "298 K": 19.6, "600 K": 35.0, "1000 K": 47.3}, "isochoric_heat_capacity_J_per_K_mol_atoms": {"50 K": 2.3, "100 K": 8.1, "200 K": 15.9, "298 K": 19.9, "600 K": 23.5, "1000 K": 24.4}, "isochoric_specific_heat_at_298_K_J_per_g_K": 0.377, "mean_on_site_force_constant_N_per_m": {"Zr": 207, "N": 185}, "rms_displacement_along_one_axis_at_298_K_Å": {"Zr": 0.056, "N": 0.063}, "rms_displacement_along_one_axis_at_0_K_Å": {"Zr": 0.033, "N": 0.052}}, "measured": ["The measured heat capacity is 20.2 J/(K·mol of atoms), at 298 K (quoted by Ushakov et al., Materials, 2019).", "The measured standard entropy is 19.45 J/(K·mol of atoms), at 298 K (quoted by Ushakov et al., Materials, 2019).", "A measured heat capacity is at constant pressure, and so tends to lie above one at constant volume. It also includes any share of the spins and of the conduction electrons.", "A measured entropy includes any share of the spins and of the conduction electrons, and what expansion adds, which a value at a fixed volume leaves out.", "Measured: Debye temperature 515 K (B1, calorimetric, computed per mole of metal atoms only, low-temperature specific heat).", "Measured: Debye temperature 515 K (B1, calorimetric, computed per mole of metal atoms, not per mole of all atoms, low-temperature specific heat).", "Measured: Debye temperature 515 K (calorimetric).", "Measured: heat capacity 40.56 J/(mol K) (300 K).", "Measured: heat capacity 40.4 J/(mol K), or 20.2 J/(K·mol of atoms) (B1, 298 K).", "Measured: heat capacity 39.6 J/(mol K) (rock salt).", "Measured: standard entropy 9.23 cal/(mol K) (298 K).", "Measured: standard entropy 39 J/(mol K) (cubic).", "Measured: standard entropy 38.9 J/(mol K) (cubic, 298 K)."], "structure": {"cell": {"a": 4.586}, "sites": [["Zr", "4a", 0, 0, 0], ["N", "4b", 0.5, 0.5, 0.5]], "relaxed_in": "r²SCAN", "starting_structure": "a measured one from the Crystallography Open Database"}, "ground_state": {"method": "r²SCAN", "program": "dft", "energy_above_hull_meV_per_atom": 0, "magnetic_order": "none"}, "notes_on_the_results": {"notes": ["The zone's boundary is listed only where a wave doubles the cell. The softest mode there has 100% of its kinetic energy on Zr, and moves the atoms mostly across the wavevector. Zr moves furthest.", "The remaining notes are on the crystal's structure and ground state.", "Learned potentials relaxed some other structures of this formula and put them higher, and DFT didn't calculate them, so one may still be lower."]}, "run_times": {"this_property": ["r²SCAN single point (2 atoms, 24×24×24 k-mesh): 4 s on 4 vCPUs (Intel Xeon).", "r²SCAN single point, 11 runs: from 13 s (4 atoms, 6,912 k-points) to 99 s (8 atoms, 3,456 k-points) on 16 vCPUs, summing to 8.4 min.", "phonopy, phonon spectrum and thermal properties from given force constants (2 atoms): 2 s on 4 vCPUs (Intel Xeon).", "phonopy, phonon density of states from given force constants (2 atoms): 2 s on 4 vCPUs (Intel Xeon).", "phonopy, phonon dispersion from given force constants (2 atoms): 2 s on 4 vCPUs (Intel Xeon).", "Together these used 2.3 vCPU-hours."]}}